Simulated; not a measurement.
{"material": "amorphous Sc₀.₈Ca₀.₂O₁.₄ on In₂AsP", "family": "amorphous insulators on silicon, germanium and other cubic channels", "design": {"channel": "In2AsP", "host": "Sc", "guest": "Ca", "share": 0.2, "nitrogen": 0}, "what": "one periodic stack of amorphous Sc₀.₈Ca₀.₂O₁.₄ and In₂AsP(001), with two interfaces", "formula": "Ca13In48Sc52As20O103P20", "method": "A stack is periodic, with two abrupt interfaces on In₂AsP(001), and has no native oxide, interlayer, hydrogen or fixed charge. Both of the channel's faces end in In. The insulator has just enough extra anions to take the electrons of the faces' cut bonds. The channel is an unstrained, ordered cell of eight atoms, and not a random alloy. The insulator was melted and quenched between the faces by the learned potential PET-MAD, with every mass set to 25 u, under restraints that keep the channel whole, its back bonds free of anions, the anions apart and the film unpolarised. Then r²SCAN relaxed it for up to about eight steps at one k-point, with the channel's inner planes held, and lined up the two sides by the potentials at their atoms. The insulator's edges are medians over 6 cells of the glass alone, which PET-MAD quenched and r²SCAN relaxed. They are from PBE0 with 1/ε∞ of exact exchange, in one snapshot of PET-MAD's zero-point and 300 K vibrations. The channel's edges are HSE06's at r²SCAN's lattice, with the valence edge raised as spin–orbit coupling raises r²SCAN's. The code is our DFT code, but for the channel's lattice and spin–orbit shift and the glass's ε∞, which are VASP's.", "check_against_measurements": {"summary": "This method failed its check, against internal photoemission from one group on 12 channels and photoemission from seven groups on silicon. Between channels, a change in the insulator's conduction edge over the channel's valence edge was 0.68 eV off (root mean square), where 0.5 was allowed and predicting no change gives 0.70. A change of insulator was 0.69 eV off for electrons, against 0.64, and 0.87 for holes, against 0.92. Without silica, both were about twice as far off as predicting no change. Against internal photoemission, the conduction edges of insulators other than silica lay 0.5 eV too low on silicon, on average, and 0.5 eV too high on germanium. Barriers for holes were 0.7 eV too high on average, and Al₂O₃'s and HfO₂'s on silicon 0.9 to 2.3 eV too high. Nine of the alloy channels weren't compared, SiGe among them. The channel's gap, which the barrier for electrons subtracts, is unchecked, as are the density, the permittivity and the bonds.", "properties": {}}, "caveats": ["The potential feels no long-range field, and it sets where the ions near the interface end up, and so the interface's dipole. Melting eight pairs again in r²SCAN moved their mean barriers by up to 0.7 eV, and the standard errors leave that out.", "A stack has a gap if r²SCAN gives it over 0.3 eV at its one k-point. The others are averaged in, and the mean is unsound if they are the majority.", "By our own rule, a cell is partly crystallised if its cations' strongest Bragg peak is over half a perfect crystal's. Glassy ones have 0.15 to 0.4 of it, and some lie between.", "The hybrid's gaps of these glasses can miss those of real films by about 2 eV either way. Silica's is 9.9 eV against a measured 8.9 (Afanas'ev and Stesmans, 2000)."], "this_stack": {"electron_barrier_ev": 3.187, "hole_barrier_ev": 1.941, "r2scan_gap_at_one_k_point_ev": 1.424}, "mean_of_all_stacks": {"electron_barrier_ev": 2.957, "hole_barrier_ev": 2.17, "percent_with_a_gap": 100.0}, "partly_crystallised": false, "strongest_bragg_peak_of_the_cations": 0.283, "mean_atom_of_the_channel_faces": {"bonds_to_insulator_anions": 2.25, "bonds_to_insulator_cations": 0.375, "bonds_along_the_face": 0.0, "share_with_under_four_bonds": 0.0}, "largest_force_left_ev_angstrom": 0.1, "quench_ps": 13.8, "structure_from_learned_potential": {"lattice_angstrom": [[12.012, 0.0, 0.0], [0.0, 12.012, 0.0], [0.0, 0.0, 36.155]], "sites_fractional": [["In", 0.0339, 0.0246, 0.4118], ["In", 0.2488, 0.2841, 0.4241], ["In", 0.022, 0.5072, 0.4254], ["In", 0.2469, 0.7455, 0.4073], ["In", 0.4767, 0.9925, 0.4138], ["In", 0.7751, 0.2692, 0.4167], ["In", 0.5552, 0.5279, 0.4144], ["In", 0.7514, 0.7632, 0.4251], ["P", 0.1285, 0.3868, 0.3753], ["As", 0.3699, 0.1448, 0.3764], ["P", 0.1362, 0.8857, 0.3704], ["As", 0.3913, 0.6214, 0.3743], ["P", 0.642, 0.3816, 0.3728], ["As", 0.8776, 0.1254, 0.3735], ["P", 0.6222, 0.8737, 0.3781], ["As", 0.8825, 0.6348, 0.381], ["In", 0.0104, 0.2568, 0.333], ["In", 0.2579, 0.0141, 0.3309], ["In", 0.0037, 0.7507, 0.3336], ["In", 0.2491, 0.5016, 0.3322], ["In", 0.509, 0.2555, 0.3332], ["In", 0.7428, 0.9972, 0.3332], ["In", 0.5095, 0.7537, 0.3317], ["In", 0.759, 0.5142, 0.333], ["P", 0.125, 0.125, 0.2907], ["As", 0.375, 0.375, 0.2907], ["P", 0.125, 0.625, 0.2907], ["As", 0.375, 0.875, 0.2907], ["P", 0.625, 0.125, 0.2907], ["As", 0.875, 0.375, 0.2907], ["P", 0.625, 0.625, 0.2907], ["As", 0.875, 0.875, 0.2907], ["In", 0.004, 0.0, 0.2492], ["In", 0.246, 0.25, 0.2492], ["In", 0.004, 0.5, 0.2492], ["In", 0.246, 0.75, 0.2492], ["In", 0.504, 0.0, 0.2492], ["In", 0.746, 0.25, 0.2492], ["In", 0.504, 0.5, 0.2492], ["In", 0.746, 0.75, 0.2492], ["P", 0.125, 0.375, 0.2076], ["As", 0.375, 0.125, 0.2076], ["P", 0.125, 0.875, 0.2076], ["As", 0.375, 0.625, 0.2076], ["P", 0.625, 0.375, 0.2076], ["As", 0.875, 0.125, 0.2076], ["P", 0.625, 0.875, 0.2076], ["As", 0.875, 0.625, 0.2076], ["In", 0.004, 0.25, 0.1661], ["In", 0.246, 0.0, 0.1661], ["In", 0.004, 0.75, 0.1661], ["In", 0.246, 0.5, 0.1661], ["In", 0.504, 0.25, 0.1661], ["In", 0.746, 0.0, 0.1661], ["In", 0.504, 0.75, 0.1661], ["In", 0.746, 0.5, 0.1661], ["P", 0.125, 0.125, 0.1246], ["As", 0.375, 0.375, 0.1246], ["P", 0.125, 0.625, 0.1246], ["As", 0.375, 0.875, 0.1246], ["P", 0.625, 0.125, 0.1246], ["As", 0.875, 0.375, 0.1246], ["P", 0.625, 0.625, 0.1246], ["As", 0.875, 0.875, 0.1246], ["In", 0.0017, 0.0058, 0.0812], ["In", 0.2415, 0.2517, 0.0809], ["In", 0.9937, 0.5115, 0.0794], ["In", 0.2437, 0.7499, 0.0845], ["In", 0.4917, 0.0153, 0.0832], ["In", 0.749, 0.2478, 0.0822], ["In", 0.5058, 0.4987, 0.0837], ["In", 0.7487, 0.75, 0.0823], ["P", 0.1179, 0.3776, 0.0408], ["As", 0.3631, 0.1237, 0.0341], ["P", 0.1144, 0.8626, 0.042], ["As", 0.3896, 0.6418, 0.043], ["P", 0.6139, 0.3619, 0.0418], ["As", 0.8866, 0.1406, 0.0346], ["P", 0.6345, 0.9008, 0.0462], ["As", 0.8688, 0.6461, 0.033], ["In", 0.9703, 0.3001, 0.9877], ["In", 0.2522, 0.9507, 0.9986], ["In", 0.0464, 0.7577, 0.9815], ["In", 0.2523, 0.5107, 0.009], ["In", 0.5173, 0.2307, 0.9926], ["In", 0.7446, 0.0144, 0.9987], ["In", 0.4968, 0.8039, 0.0077], ["In", 0.7261, 0.5002, 0.0041], ["Sc", 0.5257, 0.3738, 0.492], ["O", 0.7327, 0.1984, 0.5645], ["Sc", 0.735, 0.8598, 0.8525], ["O", 0.2887, 0.6883, 0.6043], ["O", 0.2629, 0.3416, 0.7199], ["O", 0.348, 0.685, 0.9206], ["O", 0.1272, 0.6437, 0.7487], ["Sc", 0.4443, 0.4739, 0.7199], ["Sc", 0.379, 0.8504, 0.5002], ["O", 0.7885, 0.8594, 0.4732], ["O", 0.5701, 0.7295, 0.9611], ["Ca", 0.8528, 0.3331, 0.5736], ["Sc", 0.5901, 0.1146, 0.565], ["Sc", 0.1998, 0.7558, 0.9075], ["Sc", 0.7342, 0.2067, 0.5046], ["O", 0.21, 0.8919, 0.7392], ["O", 0.8858, 0.2619, 0.9325], ["Sc", 0.2677, 0.3153, 0.508], ["Sc", 0.275, 0.8573, 0.6318], ["Sc", 0.902, 0.6647, 0.8816], ["O", 0.9283, 0.998, 0.6282], ["O", 0.3528, 0.9887, 0.4595], ["O", 0.1512, 0.8877, 0.9528], ["O", 0.7847, 0.6247, 0.9234], ["Sc", 0.1926, 0.0368, 0.4829], ["O", 0.3002, 0.4591, 0.6141], ["Sc", 0.4954, 0.6415, 0.7817], ["Sc", 0.4956, 0.7454, 0.7034], ["Sc", 0.3791, 0.9285, 0.7437], ["Sc", 0.5684, 0.6526, 0.4965], ["O", 0.9611, 0.5937, 0.8342], ["Sc", 0.118, 0.3127, 0.6921], ["Sc", 0.9218, 0.5623, 0.6163], ["Sc", 0.0601, 0.4729, 0.5189], ["O", 0.0371, 0.695, 0.9249], ["Sc", 0.0675, 0.5178, 0.9395], ["O", 0.6738, 0.0039, 0.5979], ["O", 0.1581, 0.9685, 0.6567], ["Sc", 0.6294, 0.9405, 0.4917], ["O", 0.0549, 0.7599, 0.5274], ["O", 0.8634, 0.3163, 0.5111], ["Sc", 0.8977, 0.9752, 0.9145], ["Sc", 0.5383, 0.3895, 0.9131], ["O", 0.6868, 0.3354, 0.8989], ["Sc", 0.2495, 0.3139, 0.8456], ["Sc", 0.8909, 0.9913, 0.4945], ["Sc", 0.8038, 0.451, 0.9244], ["O", 0.9123, 0.9348, 0.5488], ["O", 0.6731, 0.6212, 0.4479], ["Sc", 0.0841, 0.5048, 0.8545], ["Sc", 0.7398, 0.1902, 0.9216], ["O", 0.1011, 0.3428, 0.9493], ["O", 0.2345, 0.2945, 0.5672], ["O", 0.2675, 0.7692, 0.466], ["Ca", 0.198, 0.0332, 0.908], ["Sc", 0.3292, 0.5654, 0.8698], ["Sc", 0.3608, 0.5851, 0.5665], ["O", 0.2036, 0.4156, 0.4649], ["O", 0.493, 0.3236, 0.7414], ["Sc", 0.0054, 0.6076, 0.712], ["O", 0.6734, 0.6896, 0.5399], ["Sc", 0.0978, 0.7662, 0.4754], ["Sc", 0.0868, 0.9274, 0.5542], ["Sc", 0.3571, 0.2335, 0.7468], ["O", 0.1271, 0.6023, 0.9842], ["O", 0.0483, 0.4498, 0.7122], ["O", 0.5325, 0.8092, 0.4775], ["O", 0.8463, 0.6415, 0.7374], ["O", 0.7391, 0.0372, 0.5187], ["O", 0.1239, 0.6487, 0.4347], ["O", 0.2203, 0.2221, 0.8973], ["Sc", 0.1145, 0.679, 0.5761], ["Sc", 0.5932, 0.6467, 0.8535], ["Sc", 0.2449, 0.5937, 0.6482], ["O", 0.0987, 0.5578, 0.6216], ["Sc", 0.6491, 0.5461, 0.5683], ["O", 0.3373, 0.5834, 0.6946], ["Sc", 0.98, 0.2466, 0.475], ["O", 0.2814, 0.8863, 0.8829], ["Sc", 0.0917, 0.1872, 0.5544], ["Ca", 0.4916, 0.3821, 0.8024], ["Ca", 0.7926, 0.4679, 0.4789], ["O", 0.5597, 0.2182, 0.5156], ["O", 0.1915, 0.4908, 0.9042], ["Sc", 0.4697, 0.5951, 0.9475], ["O", 0.2833, 0.1458, 0.512], ["O", 0.411, 0.6805, 0.5233], ["O", 0.3321, 0.2642, 0.801], ["O", 0.0761, 0.15, 0.6943], ["O", 0.1488, 0.0618, 0.5854], ["Sc", 0.1793, 0.0255, 0.7067], ["O", 0.3284, 0.0823, 0.7238], ["O", 0.1245, 0.1535, 0.4423], ["Sc", 0.2366, 0.7326, 0.7205], ["O", 0.0241, 0.0836, 0.9052], ["O", 0.9456, 0.7009, 0.5909], ["Sc", 0.7157, 0.7691, 0.9344], ["O", 0.3556, 0.475, 0.9634], ["O", 0.807, 0.9012, 0.9592], ["O", 0.6771, 0.3195, 0.4618], ["O", 0.6078, 0.5318, 0.8129], ["O", 0.1963, 0.5611, 0.5395], ["O", 0.0421, 0.9216, 0.4607], ["O", 0.4243, 0.9416, 0.7953], ["Sc", 0.0439, 0.2524, 0.9015], ["O", 0.0763, 0.3307, 0.8534], ["O", 0.3979, 0.9006, 0.9733], ["O", 0.0903, 0.3076, 0.5128], ["O", 0.3614, 0.8163, 0.6792], ["O", 0.6191, 0.4764, 0.9564], ["Ca", 0.3336, 0.061, 0.5699], ["O", 0.4626, 0.1984, 0.5881], ["O", 0.9503, 0.4906, 0.8998], ["O", 0.4476, 0.278, 0.9426], ["O", 0.0456, 0.0796, 0.5133], ["O", 0.6177, 0.8099, 0.8904], ["O", 0.7793, 0.4954, 0.5972], ["O", 0.5411, 0.8904, 0.7294], ["O", 0.0021, 0.4515, 0.5698], ["O", 0.8828, 0.6298, 0.6657], ["O", 0.9592, 0.181, 0.5872], ["Sc", 0.5857, 0.906, 0.7844], ["O", 0.4241, 0.6634, 0.8354], ["Sc", 0.146, 0.404, 0.6004], ["O", 0.3867, 0.7447, 0.7532], ["O", 0.872, 0.8375, 0.8864], ["Ca", 0.2061, 0.4825, 0.7629], ["O", 0.6367, 0.4787, 0.5179], ["O", 0.7606, 0.6871, 0.8498], ["Sc", 0.2871, 0.3525, 0.9278], ["O", 0.7696, 0.0521, 0.8965], ["O", 0.8725, 0.4429, 0.9753], ["O", 0.4979, 0.5068, 0.5858], ["O", 0.4762, 0.5217, 0.4649], ["O", 0.7085, 0.9618, 0.8133], ["O", 0.9677, 0.5537, 0.4824], ["Sc", 0.74, 0.6472, 0.696], ["Ca", 0.3001, 0.5745, 0.4793], ["O", 0.3802, 0.3856, 0.879], ["O", 0.5706, 0.5979, 0.7251], ["O", 0.4899, 0.9962, 0.5261], ["O", 0.3896, 0.276, 0.4645], ["O", 0.3913, 0.4112, 0.5294], ["Ca", 0.8013, 0.6021, 0.7971], ["O", 0.6055, 0.7558, 0.8048], ["O", 0.6578, 0.1438, 0.9697], ["Ca", 0.4451, 0.8479, 0.9142], ["O", 0.6347, 0.7519, 0.6705], ["Ca", 0.8548, 0.7552, 0.5395], ["O", 0.8586, 0.1351, 0.466], ["Ca", 0.3044, 0.8071, 0.8233], ["Sc", 0.0548, 0.1029, 0.6342], ["Sc", 0.4004, 0.35, 0.583], ["O", 0.5772, 0.0549, 0.4561], ["Ca", 0.5654, 0.8966, 0.632], ["O", 0.9183, 0.3592, 0.4373], ["Ca", 0.9995, 0.8249, 0.6419], ["O", 0.1301, 0.8325, 0.5967], ["O", 0.5132, 0.5537, 0.8959], ["Sc", 0.8321, 0.0498, 0.5842], ["O", 0.2304, 0.4728, 0.8277], ["O", 0.3971, 0.5084, 0.7694], ["Sc", 0.4455, 0.1223, 0.487], ["O", 0.1042, 0.2936, 0.6377], ["O", 0.1305, 0.707, 0.6763], ["O", 0.1972, 0.6746, 0.8604], ["O", 0.3963, 0.93, 0.6082], ["O", 0.2318, 0.9222, 0.523]]}, "structure_after_r2scan": {"lattice_angstrom": [[12.012, 0.0, 0.0], [0.0, 12.012, 0.0], [0.0, 0.0, 36.155]], "sites_fractional": [["In", 0.0277, 0.0102, 0.4118], ["In", 0.2387, 0.2702, 0.4253], ["In", 0.0188, 0.4942, 0.4301], ["In", 0.2381, 0.7274, 0.4081], ["In", 0.4699, 0.9807, 0.414], ["In", 0.7675, 0.2589, 0.4153], ["In", 0.5471, 0.5156, 0.4145], ["In", 0.7434, 0.7461, 0.4252], ["P", 0.1238, 0.3811, 0.3767], ["As", 0.3674, 0.1384, 0.3771], ["P", 0.1362, 0.8757, 0.3706], ["As", 0.3873, 0.613, 0.3737], ["P", 0.6387, 0.3756, 0.3719], ["As", 0.875, 0.1163, 0.3735], ["P", 0.6176, 0.8649, 0.3783], ["As", 0.8823, 0.6258, 0.3823], ["In", 0.0065, 0.2524, 0.334], ["In", 0.255, 0.0097, 0.3316], ["In", 0.9998, 0.7465, 0.3343], ["In", 0.2442, 0.4954, 0.3327], ["In", 0.5043, 0.2504, 0.3335], ["In", 0.7378, 0.9918, 0.3337], ["In", 0.5044, 0.7489, 0.332], ["In", 0.7572, 0.5116, 0.3337], ["P", 0.125, 0.125, 0.2907], ["As", 0.375, 0.375, 0.2907], ["P", 0.125, 0.625, 0.2907], ["As", 0.375, 0.875, 0.2907], ["P", 0.625, 0.125, 0.2907], ["As", 0.875, 0.375, 0.2907], ["P", 0.625, 0.625, 0.2907], ["As", 0.875, 0.875, 0.2907], ["In", 0.004, 0.0, 0.2492], ["In", 0.246, 0.25, 0.2492], ["In", 0.004, 0.5, 0.2492], ["In", 0.246, 0.75, 0.2492], ["In", 0.504, 0.0, 0.2492], ["In", 0.746, 0.25, 0.2492], ["In", 0.504, 0.5, 0.2492], ["In", 0.746, 0.75, 0.2492], ["P", 0.125, 0.375, 0.2076], ["As", 0.375, 0.125, 0.2076], ["P", 0.125, 0.875, 0.2076], ["As", 0.375, 0.625, 0.2076], ["P", 0.625, 0.375, 0.2076], ["As", 0.875, 0.125, 0.2076], ["P", 0.625, 0.875, 0.2076], ["As", 0.875, 0.625, 0.2076], ["In", 0.004, 0.25, 0.1661], ["In", 0.246, 0.0, 0.1661], ["In", 0.004, 0.75, 0.1661], ["In", 0.246, 0.5, 0.1661], ["In", 0.504, 0.25, 0.1661], ["In", 0.746, 0.0, 0.1661], ["In", 0.504, 0.75, 0.1661], ["In", 0.746, 0.5, 0.1661], ["P", 0.125, 0.125, 0.1246], ["As", 0.375, 0.375, 0.1246], ["P", 0.125, 0.625, 0.1246], ["As", 0.375, 0.875, 0.1246], ["P", 0.625, 0.125, 0.1246], ["As", 0.875, 0.375, 0.1246], ["P", 0.625, 0.625, 0.1246], ["As", 0.875, 0.875, 0.1246], ["In", 0.004, 0.0024, 0.0818], ["In", 0.2421, 0.25, 0.0807], ["In", 0.997, 0.5083, 0.0795], ["In", 0.2458, 0.7472, 0.0842], ["In", 0.4926, 0.0126, 0.083], ["In", 0.75, 0.2446, 0.0823], ["In", 0.5063, 0.4971, 0.0834], ["In", 0.7507, 0.7473, 0.082], ["P", 0.1168, 0.3739, 0.0402], ["As", 0.3565, 0.1128, 0.0345], ["P", 0.1076, 0.8527, 0.0426], ["As", 0.389, 0.6373, 0.0417], ["P", 0.6106, 0.3544, 0.0424], ["As", 0.8853, 0.1324, 0.036], ["P", 0.6328, 0.8943, 0.0463], ["As", 0.8694, 0.6386, 0.0324], ["In", 0.9643, 0.2866, 0.9883], ["In", 0.2485, 0.9333, 0.9992], ["In", 0.0364, 0.7464, 0.9811], ["In", 0.2513, 0.5062, 0.0072], ["In", 0.5119, 0.218, 0.9948], ["In", 0.7448, 0.0049, 0.9991], ["In", 0.4982, 0.7979, 0.006], ["In", 0.725, 0.4907, 0.0052], ["Sc", 0.5159, 0.3522, 0.4919], ["O", 0.7219, 0.1766, 0.5635], ["Sc", 0.7106, 0.8302, 0.845], ["O", 0.273, 0.6687, 0.6036], ["O", 0.1872, 0.3013, 0.7301], ["O", 0.3439, 0.6663, 0.9212], ["O", 0.0971, 0.5995, 0.747], ["Sc", 0.4272, 0.4589, 0.7181], ["Sc", 0.3777, 0.8293, 0.5002], ["O", 0.78, 0.8405, 0.4729], ["O", 0.5645, 0.7261, 0.9583], ["Ca", 0.8433, 0.3063, 0.5741], ["Sc", 0.5795, 0.0964, 0.5645], ["Sc", 0.1919, 0.7329, 0.9102], ["Sc", 0.7251, 0.1839, 0.5034], ["O", 0.176, 0.8588, 0.7388], ["O", 0.8892, 0.2255, 0.9373], ["Sc", 0.2589, 0.2906, 0.5097], ["Sc", 0.2536, 0.8354, 0.632], ["Sc", 0.891, 0.6503, 0.8801], ["O", 0.9094, 0.9664, 0.6261], ["O", 0.3454, 0.9714, 0.4587], ["O", 0.1485, 0.8684, 0.9539], ["O", 0.7718, 0.6185, 0.9219], ["Sc", 0.182, 0.0212, 0.4829], ["O", 0.2913, 0.4411, 0.6146], ["Sc", 0.4776, 0.6209, 0.7818], ["Sc", 0.4711, 0.7341, 0.704], ["Sc", 0.3394, 0.9066, 0.7471], ["Sc", 0.5617, 0.6301, 0.4975], ["O", 0.9545, 0.576, 0.834], ["Sc", 0.0669, 0.2821, 0.6919], ["Sc", 0.9113, 0.534, 0.619], ["Sc", 0.0554, 0.4461, 0.5201], ["O", 0.0216, 0.6837, 0.9244], ["Sc", 0.0522, 0.5013, 0.9408], ["O", 0.6583, 0.9832, 0.5968], ["O", 0.1382, 0.9432, 0.6583], ["Sc", 0.6242, 0.9201, 0.492], ["O", 0.0447, 0.7368, 0.5276], ["O", 0.8538, 0.2925, 0.5111], ["Sc", 0.8807, 0.9652, 0.9102], ["Sc", 0.5261, 0.3729, 0.915], ["O", 0.681, 0.3271, 0.9027], ["Sc", 0.2403, 0.2937, 0.8485], ["Sc", 0.8849, 0.9691, 0.4939], ["Sc", 0.7852, 0.4518, 0.925], ["O", 0.9018, 0.907, 0.5476], ["O", 0.667, 0.6026, 0.448], ["Sc", 0.0755, 0.4877, 0.8567], ["Sc", 0.7347, 0.1816, 0.925], ["O", 0.0943, 0.328, 0.9505], ["O", 0.2282, 0.2695, 0.5687], ["O", 0.2816, 0.7439, 0.4642], ["Ca", 0.1914, 0.0099, 0.9084], ["Sc", 0.3212, 0.5435, 0.8722], ["Sc", 0.3502, 0.5657, 0.5675], ["O", 0.1892, 0.3992, 0.4669], ["O", 0.4475, 0.3011, 0.7354], ["Sc", 0.9761, 0.5802, 0.7083], ["O", 0.6699, 0.6617, 0.5394], ["Sc", 0.114, 0.766, 0.4801], ["Sc", 0.0728, 0.9044, 0.5541], ["Sc", 0.3124, 0.2114, 0.7477], ["O", 0.1266, 0.5957, 0.981], ["O", 0.9833, 0.4247, 0.6933], ["O", 0.5295, 0.7876, 0.4783], ["O", 0.8205, 0.6136, 0.7361], ["O", 0.7332, 0.0159, 0.5191], ["O", 0.1165, 0.6396, 0.4394], ["O", 0.2123, 0.2012, 0.9004], ["Sc", 0.1029, 0.6545, 0.5761], ["Sc", 0.5804, 0.622, 0.8523], ["Sc", 0.228, 0.5759, 0.6487], ["O", 0.0876, 0.5331, 0.621], ["Sc", 0.6424, 0.5207, 0.5686], ["O", 0.2953, 0.5357, 0.698], ["Sc", 0.9697, 0.2278, 0.4748], ["O", 0.2705, 0.8616, 0.8841], ["Sc", 0.0793, 0.1644, 0.5558], ["Ca", 0.4784, 0.3544, 0.7976], ["Ca", 0.7829, 0.4462, 0.4797], ["O", 0.5502, 0.1967, 0.5151], ["O", 0.181, 0.4751, 0.9068], ["Sc", 0.4707, 0.5838, 0.9478], ["O", 0.2765, 0.1194, 0.5146], ["O", 0.4063, 0.6605, 0.5245], ["O", 0.3182, 0.2451, 0.8025], ["O", 0.0297, 0.1164, 0.6925], ["O", 0.138, 0.0358, 0.5855], ["Sc", 0.1366, 0.9977, 0.7089], ["O", 0.282, 0.0575, 0.728], ["O", 0.1168, 0.1384, 0.4427], ["Sc", 0.2063, 0.6989, 0.7213], ["O", 0.0187, 0.0574, 0.9011], ["O", 0.9342, 0.6655, 0.5893], ["Sc", 0.7099, 0.7678, 0.9292], ["O", 0.3562, 0.4609, 0.9628], ["O", 0.7989, 0.8971, 0.9571], ["O", 0.6681, 0.2988, 0.461], ["O", 0.5918, 0.5098, 0.8104], ["O", 0.189, 0.5399, 0.5398], ["O", 0.0373, 0.9072, 0.46], ["O", 0.3931, 0.918, 0.7977], ["Sc", 0.0379, 0.2265, 0.9031], ["O", 0.0683, 0.3123, 0.8567], ["O", 0.3936, 0.8921, 0.9728], ["O", 0.0843, 0.2794, 0.5129], ["O", 0.3271, 0.7607, 0.6769], ["O", 0.6162, 0.4716, 0.9573], ["Ca", 0.3227, 0.0537, 0.5755], ["O", 0.4562, 0.1826, 0.5893], ["O", 0.9368, 0.4811, 0.9002], ["O", 0.4414, 0.2605, 0.9448], ["O", 0.0377, 0.0551, 0.5147], ["O", 0.6018, 0.7893, 0.8859], ["O", 0.7716, 0.4674, 0.5977], ["O", 0.5005, 0.8817, 0.7293], ["O", 0.9998, 0.412, 0.5709], ["O", 0.8571, 0.6271, 0.6632], ["O", 0.9444, 0.1509, 0.587], ["Sc", 0.5537, 0.8916, 0.7839], ["O", 0.4109, 0.6396, 0.8355], ["Sc", 0.1383, 0.3751, 0.6035], ["O", 0.3614, 0.7205, 0.7531], ["O", 0.8381, 0.8216, 0.8854], ["Ca", 0.1978, 0.4582, 0.7667], ["O", 0.6263, 0.454, 0.5183], ["O", 0.749, 0.6592, 0.8464], ["Sc", 0.275, 0.3366, 0.9304], ["O", 0.7569, 0.0524, 0.8957], ["O", 0.8663, 0.4305, 0.9739], ["O", 0.4903, 0.4871, 0.5865], ["O", 0.4685, 0.5, 0.4647], ["O", 0.6778, 0.949, 0.8114], ["O", 0.9552, 0.5239, 0.4857], ["Sc", 0.7163, 0.6339, 0.6947], ["Ca", 0.2934, 0.5534, 0.4809], ["O", 0.3681, 0.3668, 0.8823], ["O", 0.5476, 0.584, 0.7225], ["O", 0.48, 0.9736, 0.5262], ["O", 0.3753, 0.2543, 0.4658], ["O", 0.3819, 0.39, 0.53], ["Ca", 0.7968, 0.5684, 0.7963], ["O", 0.587, 0.7424, 0.8047], ["O", 0.6525, 0.1331, 0.9724], ["Ca", 0.4369, 0.8309, 0.9137], ["O", 0.6121, 0.7457, 0.6724], ["Ca", 0.8512, 0.7255, 0.537], ["O", 0.853, 0.1125, 0.4656], ["Ca", 0.286, 0.7806, 0.8266], ["Sc", 0.0346, 0.0727, 0.6342], ["Sc", 0.3928, 0.3335, 0.584], ["O", 0.5707, 0.0357, 0.457], ["Ca", 0.5518, 0.8877, 0.6335], ["O", 0.9107, 0.3433, 0.4372], ["Ca", 0.9744, 0.7939, 0.6407], ["O", 0.1123, 0.8087, 0.5971], ["O", 0.5061, 0.5342, 0.8958], ["Sc", 0.8176, 0.0231, 0.5822], ["O", 0.2229, 0.4525, 0.8306], ["O", 0.3851, 0.487, 0.7694], ["Sc", 0.4355, 0.0991, 0.4881], ["O", 0.0961, 0.256, 0.6382], ["O", 0.1019, 0.6787, 0.6768], ["O", 0.1851, 0.6519, 0.8628], ["O", 0.3786, 0.9167, 0.613], ["O", 0.2084, 0.8846, 0.5161]]}, "definitions": "The barrier for holes is the channel's valence edge less the insulator's, and that for electrons is the insulator's conduction edge less the channel's. By our own rule, the glass's valence edge passes over one filled level for every 20 anions, which in oxides usually puts it 0.2 to 0.7 eV under the highest, and with nitrogen can put it further. Its conduction edge passes over up to as many empty levels that are spread over fewer than ten atoms.", "run_times": ["r²SCAN and HSE06 on the channel's crystal in our DFT code (8 atoms): 118 s on 16 vCPUs (AMD EPYC).", "melt, quench and vibrations of the glass with PET-MAD, 6 runs (108 atoms): 1,023 to 1,347 s each on 4 vCPUs (Intel Xeon).", "r²SCAN relaxation of the glass in our DFT code, 6 runs (108 atoms): 122 to 393 s each on 16 vCPUs (Intel Xeon).", "levels of the glass in our DFT code, once with HSE06 and twice with dielectric-dependent PBE0, 6 runs (108 atoms): 282 to 488 s each on 16 vCPUs (AMD EPYC, Intel Xeon).", "melt and quench of the insulator on the channel with PET-MAD, 10 runs (256 atoms): 795 to 1,354 s each on 16 vCPUs (Intel Xeon).", "r²SCAN relaxation of the stack in our DFT code, 10 runs (256 atoms): 349 to 762 s each on 16 vCPUs (Intel Xeon)."]}